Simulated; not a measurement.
{"formula": "WNi2Pt6", "space_group": "C2/m", "property": "magnetic ground state among collinear orders", "method": {"name": "r²SCAN", "program": "dft", "known_error": "On metals of V to Ni other than oxides and halides in our tests, it told rightly whether a magnet has a net moment or is an antiferromagnet in 82 of 96, made strong magnets' net moments 14% too large on average, and gave moments to 13 of 22 that have no magnetic order. Its competing phases and elements may have used any of our builds. Put on one zero, their energies agreed within 0.13 meV per atom in nine of ten, but about one magnetic run in fifty ended in another state."}, "notes": ["The values leave out spin–orbit coupling."], "structure": {"cell": {"a": 8.623, "b": 3.835, "c": 8.193, "beta": 108.48}, "sites": [["W", "2a", 0, 0, 0], ["Ni", "4i", 0.3423, 0, 0.7866], ["Pt", "4i", 0.0011, 0, 0.6785], ["Pt", "4i", 0.3327, 0, 0.4455], ["Pt", "4i", 0.3342, 0, 0.1063]], "relaxed_in": "r²SCAN", "starting_structure": "a calculated one from the Alexandria database"}, "values": {"magnetic_order": "none", "kind_of_order_is_decided_in_this_method": true, "net_moment_μB_per_formula_unit": 0.0}, "ground_state": {"method": "r²SCAN", "program": "dft", "energy_above_hull_meV_per_atom": 30}, "notes_on_the_results": {"notes": ["No lower state came from starting with parallel or opposed spins."]}}